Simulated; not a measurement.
{"formula": "Na3Cr3GeSe8", "space_group": "R-3m", "property": "magnetic ordering temperature, exchange couplings and magnons", "method": {"name": "r²SCAN fit to collinear orders' energies, with a classical Monte Carlo", "program": "The DFT code and UppASD 6.0.2", "known_error": "On insulators in our tests, it came within a quarter of the measured ordering temperature for 8 of 17, and was mostly too high."}, "notes": ["These values belong to the calculated collinear order, which may well not be the real one, and another order would have others.", "The couplings are from the energies of collinear orders, with the relaxed crystal held. 11 runs were made, in cells of up to 30 atoms. The k-meshes have 32 to 64 points. The order's distortion, which is averaged out of the structure, is left out of these runs too. It lowers the calculated order, so the model can understate that order's stability and its ordering temperature.", "The model leaves out anisotropy, which can hold a collinear order against a small gain.", "The Curie–Weiss temperature is much rougher than an ordering temperature, and can have the wrong sign where couplings compete.", "A coupling's neighbours are the number of such pairs that an atom of its first site has, on average.", "With the same couplings, quantum spins S would have mean-field and Curie–Weiss temperatures (S + 1)/S times as large as these classical ones.", "For Cr, Mn, Fe and Ni, r²SCAN's couplings are about 1.2 to 2.2 times too strong (judging by Alaei et al., arXiv:2504.15764). Classical spins order too low, which partly hides that in the temperature.", "The remaining notes are on the crystal's structure and ground state.", "r²SCAN can choose the wrong magnetic order, or give one to a crystal that really has none."], "caution": "Some of these results are doubtful; see the notes after them.", "values": {"neel_temperature_K": null, "mean_field_temperature_K": null, "curie_weiss_temperature_K": 39, "model_keeps_the_order": false, "magnon_bandwidth_meV": null, "mean_spins_with_what_they_induce_μB": {"Cr": 3.0}, "chief_couplings": [{"pair": "Cr–Cr", "distance_Å": 3.71, "neighbours": 4, "spins": "33% opposed", "J_meV": 9.6}, {"pair": "Cr–Cr", "distance_Å": 6.42, "neighbours": 4, "spins": "67% opposed", "J_meV": -4.7}, {"pair": "Cr–Cr", "distance_Å": 7.41, "neighbours": 4, "spins": "67% opposed", "J_meV": -2.4}]}, "structure": {"cell": {"a": 7.415, "c": 20.76}, "sites": [["Na", "9d", 0.5, 0, 0.5], ["Cr", "9e", 0.5, 0, 0], ["Ge", "3a", 0, 0, 0], ["Se", "6c", 0, 0, 0.2658], ["Se", "18h", 0.1651, 0.8349, 0.5993]], "relaxed_in": "r²SCAN", "starting_structure": "a calculated one from the Alexandria database"}, "ground_state": {"method": "r²SCAN", "program": "dft", "energy_above_hull_meV_per_atom": 16, "magnetic_order": "antiferromagnetic"}, "notes_on_the_results": {"notes": ["They are fitted to E = −Σ J e·e over pairs of unit vectors, so a positive J favours parallel spins. There are 5 couplings, out to 7.4 Å, which take in those of longer bonds. Of the couplings, 2 are too small to tell from none, and taken as none. The fit misses the energies by 0.52 meV per spin, where those energies span 22 meV per spin. So large a misfit could hide weak couplings that matter, so the results are rough.", "All of one atom's couplings add up to: Cr +22.3 meV. In such a sum each counts as positive where it favours this order. In the model, parallel spins lie 6.2 meV per spin above this order, with the structure held.", "Cooled in UppASD, the model ends in a spiral or canted state, 3.2 meV per spin below this order. That gain is 22.1% of the cooled state's energy. In that state the Cr–Cr pairs at 3.71 Å that are opposed in this order have a mean cosine of +0.50, and the Cr–Cr pairs at 3.71 Å that are parallel in this order have a mean cosine of +0.50.", "In a classical Monte Carlo (UppASD) the cooled state orders at 22 K, against 111 K in mean field. Since that state isn't the collinear order that was calculated, neither of its temperatures is given as a value. In one direction its order has next to no stiffness, since its layers or chains are hardly coupled or since couplings cancel, and a lone layer or chain of such spins never quite orders. So the Monte Carlo's figure is only an estimate: the temperature at which the order spreads across the finite sample that was simulated, or across one of its layers. Whether and where the real crystal orders would depend on its anisotropy and on quantum fluctuations, which are left out.", "The remaining notes are on the crystal's structure and ground state.", "In its magnetic order, a distortion strains the crystal by up to 0.3% and shifts atoms by up to 0.02 Å, which is averaged out in the structure that is given.", "Without a U, the gap in r²SCAN of a compound with moments on an open d shell can be several times too narrow."]}, "run_times": {"this_property": ["r²SCAN single point, 10 runs (spin-polarised): from 6 s to 29 s (both of those: 30 atoms, 32 k-points) on 16 vCPUs, summing to 2.6 min.", "r²SCAN single point (15 atoms, 4×4×4 k-mesh, spin-polarised): 24 s on 4 vCPUs (Intel Xeon).", "UppASD, classical Heisenberg Monte Carlo temperature scan with the model's ground state (6 spins and 36 couplings per cell, supercells of some thousands of spins): 48 s on 16 vCPUs (Intel Xeon).", "Together these used 57 vCPU-minutes."]}}